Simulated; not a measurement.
{"formula": "NbMn2P12", "space_group": "C2/c", "property": "surface energy and band edges", "of": {"face": "(1 0 -1)", "termination": "P, with 3 P at 0.20 Å beneath it as cut"}, "method": {"name": "r²SCAN on a slab", "program": "dft", "known_error": "Magnets with a gap are untested, and on ten faces of other crystals ionisation energies were on average 0.8 eV too low in r²SCAN and 0.4 eV off in HSE06, and up to 1.7 and 1.1 too low."}, "notes": ["Those differ slightly, which adds to the error of any difference between the runs, and can by itself fail a check.", "The slab was started in the crystal's magnetic order, and no other was tried at the face.", "The band edges given are the crystal's own.", "Broken P–P bonds may be left dangling, and a face that rebonds can have a far lower energy and other band edges.", "The surface stress is rough: in our test on one face of a metal, it went from 0.8 to 1.9 N/m with the mesh and the thickness.", "The moments are sizes, for each element's outermost atoms, however deep those lie. Each is within a sphere whose radius is about 0.4 of its atom's shortest bond, so a change in that bond at the face changes the value by that alone.", "The cut breaks 6.9 P–P (2.27 to 2.29 Å) and 4.6 Mn–P (2.30 Å) bonds per nm², for the two new faces together.", "The slab's atoms weren't shaken in DFT, so any distortion that orders the orbitals at the face may have been missed. In our tests with a U on six faces whose ions have a choice of orbitals, shaking lowered two surface energies, by 12 and 23%.", "The slab is bare and stoichiometric. A learned potential (PET-OMat) chose its cut and starting positions, from which r²SCAN relaxed it, with its middle held. A reconstruction may have been missed.", "The remaining notes are on the crystal's structure and ground state.", "r²SCAN can choose the wrong magnetic order, or give one to a crystal that really has none."], "caution": "Some of these results are doubtful; see the notes after them.", "structure": {"cell": {"a": 16.126, "b": 5.79, "c": 10.662, "beta": 115.74}, "sites": [["Nb", "4e", 0, 0.1965, 0.25], ["Mn", "8f", 0.1816, 0.3106, 0.0469], ["P", "8f", 0.0333, 0.4484, 0.9297], ["P", "8f", 0.0637, 0.1481, 0.6664], ["P", "8f", 0.1188, 0.0492, 0.5083], ["P", "8f", 0.1572, 0.3276, 0.2434], ["P", "8f", 0.1788, 0.3254, 0.8381], ["P", "8f", 0.2264, 0.3219, 0.5739]], "relaxed_in": "r²SCAN", "starting_structure": "a calculated one from the Materials Project", "slab": {"atoms": 90, "thickness_A": 15.5, "surface_cell": {"a": 5.79, "b": 14.98, "gamma": 90.0}}}, "values": {"surface_energy_J_per_m2": 1.01, "ionisation_energy_eV": 5.31, "electron_affinity_eV": 5.07, "work_function_eV": 5.24, "gap_at_face_eV": 0.0, "tensile_surface_stress_averaged_over_directions_N_per_m": 0.0, "outer_atoms_move_out_from_slab_middle_A": {"P": 0.13}, "moment_within_spheres_of_topmost_atoms_μB": {"Nb": 0.08}, "their_moment_within_spheres_in_the_crystal_μB": {"Nb": 0.48}}, "ground_state": {"method": "r²SCAN", "program": "dft", "energy_above_hull_meV_per_atom": 0, "magnetic_order": "antiferromagnetic"}, "notes_on_the_results": {"notes": ["The slab has no gap. That may be because its faces have states of their own, but also because its d or f electrons have filled other orbitals than in the crystal, so all its values are doubtful.", "A calculation of the band edges in HSE06 failed.", "The surface stress isn't converged with thickness: a thinner slab gives -0.2 N/m.", "The remaining notes are on the crystal's structure and ground state.", "Calculated moments can open a gap as narrow as this crystal's in one that is really a metal, as r²SCAN's do in TaSe₂, though a real gap may also be wider."]}, "run_times": {"this_property": ["The learned potential PET-OMat, first guess at the structure, which DFT may not use (30 atoms): 11 s on 4 vCPUs (AMD EPYC).", "The learned potential PET-OMat, screening and relaxations of candidate slabs, 4 runs: from 69 s (at most 96 atoms, 1 face) to 5.0 min (at most 200 atoms, 1 face) on 16 vCPUs, summing to 11 min.", "r²SCAN relaxation in a fixed cell, 6 runs (spin-polarised, cell with vacuum): from 3.2 min (60 atoms, 21 k-points, 5 steps) to 14 min (90 atoms, 21 k-points, 10 steps) on 16 vCPUs (AMD EPYC), summing to 38 min.", "r²SCAN single point (60 atoms, 40 k-points, spin-polarised, cell with vacuum): 17 min on 16 vCPUs (AMD EPYC).", "r²SCAN single point, 2 runs (90 atoms, spin-polarised, cell with vacuum): 72 min (70 k-points) and 4.1 h (15 k-points) on 32 vCPUs.", "r²SCAN single point, 11 runs (spin-polarised): from 47 s (60 atoms, 6 k-points, cell with vacuum) to 7.9 min (30 atoms, 540 k-points) on 16 vCPUs (AMD EPYC), summing to 46 min.", "r²SCAN single point (90 atoms, 60 k-points, spin-polarised, cell with vacuum): 21 min on 32 vCPUs (AMD EPYC).", "HSE06 single point with band energies (30 atoms, 24 k-points, bands at 7 k-points, spin-polarised): 4.8 min on 16 vCPUs (AMD EPYC).", "HSE06 single point, 2 runs (spin-polarised): 26 min (30 atoms, 24 k-points) and 2.1 h (60 atoms, 6 k-points, cell with vacuum) on 16 vCPUs (AMD EPYC).", "r²SCAN single point with band energies, 2 runs (30 atoms, bands at 1 k-point, spin-polarised): 22 s (24 k-points) and 33 s (45 k-points) on 16 vCPUs (AMD EPYC).", "HSE06 single point, with its SCF unconverged, 2 runs (60 atoms, 8 k-points, spin-polarised, cell with vacuum): 7.8 to 25 min each on 32 vCPUs (AMD EPYC).", "HSE06 single point, with its SCF unconverged (60 atoms, 6 k-points, spin-polarised, cell with vacuum): 10 min on 16 vCPUs (AMD EPYC).", "r²SCAN relaxation in a fixed cell (90 atoms, 35 k-points, spin-polarised, cell with vacuum, 3 steps): 2.2 h on 16 vCPUs (AMD EPYC).", "r²SCAN relaxation in a fixed cell (60 atoms, 12 k-points, spin-polarised, cell with vacuum, 14 steps): 1.7 h on 32 vCPUs (AMD EPYC).", "HSE06 single point, unfinished (60 atoms, 12 k-points, spin-polarised, cell with vacuum): 7.5 h on 16 vCPUs (AMD EPYC).", "r²SCAN single point, with its SCF unconverged (90 atoms, 15 k-points, spin-polarised, cell with vacuum): 50 min on 16 vCPUs (AMD EPYC).", "r²SCAN relaxation in a fixed cell, with its SCF unconverged (60 atoms, 12 k-points, spin-polarised, cell with vacuum): 13 min on 16 vCPUs (AMD EPYC).", "r²SCAN single point with band energies (90 atoms, 15 k-points, bands at 22 k-points, spin-polarised, cell with vacuum): 38 min on 16 vCPUs (AMD EPYC).", "Together these used 509 vCPU-hours.", "These runs were for 3 cuts of its faces together."]}}